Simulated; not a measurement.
{"formula": "ScTiP2", "space_group": "R-3m", "property": "plasma frequency and Fermi velocity", "method": {"name": "r²SCAN", "program": "The DFT code and BoltzTraP2 26.3.1", "known_error": "In our tests on 28 metals, its plasma frequencies missed the measured ones by 13% in the median and were mostly too high, most of all in the magnets Fe and FeSn, at 1.7 and 2.6 times the measured."}, "notes": ["BoltzTraP2 interpolated the bands from 826 irreducible k-points. The sums over the Fermi surface are at 300 K, without spin–orbit coupling. The plasma frequency is Drude's, unscreened. All electrons are taken to have one mean free path λ, which isn't calculated. Correlations that make electrons heavier are left out."], "structure": {"cell": {"a": 3.622, "c": 17.912}, "sites": [["Sc", "3a", 0, 0, 0], ["Ti", "3b", 0, 0, 0.5], ["P", "6c", 0, 0, 0.2452]], "relaxed_in": "r²SCAN", "starting_structure": "a calculated one from the Alexandria database"}, "values": {"plasma_frequency_eV": 4.47, "rms_fermi_velocity_1e5_m_per_s": 4.88, "resistivity_times_mean_free_path_1e-16_ohm_m2": 12.8, "lowest_plasma_frequency_eV": 4.38, "highest_plasma_frequency_eV": 4.52, "resistivity_times_mean_free_path_along_best_axis_1e-16_ohm_m2": 12.7, "resistivity_times_mean_free_path_along_worst_axis_1e-16_ohm_m2": 13.2}, "ground_state": {"method": "r²SCAN", "program": "dft", "energy_above_hull_meV_per_atom": 52, "magnetic_order": "none"}, "notes_on_the_results": {"notes": ["The plasma frequency is 4.52 eV in the ab plane and 4.38 along c, with a root mean square of 4.47. On their own k-mesh, these sums have 0.55 states per eV and atom at the Fermi level.", "The resistivity times λ is 12.7 × 10⁻¹⁶ Ω m² in the ab plane and 13.2 along c, with a harmonic mean of 12.8."]}, "run_times": {"this_property": ["r²SCAN single point with band energies, 4 runs (4 atoms, 864 k-points): from 9 s (bands at 132 k-points) to 10 s (bands at 320 k-points) on 4 vCPUs (AMD EPYC), summing to 38 s.", "r²SCAN single point with band energies (4 atoms, 864 k-points, bands at 826 k-points): 7 s on 16 vCPUs (AMD EPYC).", "BoltzTraP2, band interpolation and Boltzmann transport, 3 runs (4 atoms, 8 bands): from 10 s (132 irreducible k-points) to 12 s (826 irreducible k-points) on 4 vCPUs (AMD EPYC), summing to 32 s.", "Together these used 6.5 vCPU-minutes."]}}